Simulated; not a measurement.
{"formula": "Ca3Mg2In", "space_group": "P4/mmm", "property": "orbital make-up of the electronic states", "method": {"name": "r²SCAN, with Löwdin's projections of the states", "program": "our DFT code", "known_error": "In our tests on 61 crystals, our DFT code and VASP agreed within 0.05 eV on a centre and 1 point on a share nine times in ten, but another choice of orbitals often changes a share by 10 to 60% of itself, and typically moves a centre by 0.1 eV, or by 0.3 for an early metal's d and 0.7 for a metal's p."}, "notes": ["Our DFT code projects the states on free atoms' orbitals, made orthogonal by Löwdin's method, and our own script averages over energy, so counts and shares are approximate.", "A shell's centre is the mean energy of the middle 80% of its filled states, over all its element's atoms, and its marks are the means around their 10% and 90% points. Its count includes its share of the bonds, so a formally empty shell has one too.", "Energies are from the Fermi level, and states are counted down to −17 eV. A shell may have gaps between its marks, so its centre is a mean and needn't be a level. Weight in a distant band can pull a mark far out, and the centre too.", "Densities of states are of both spins, and are converged to about 5%, except beside narrow peaks and in dips. Those at the Fermi level are averaged over about 0.1 eV, so beside a steep edge they take in its tail.", "The rest of the states lies in shells that aren't named, such as most elements' outer s, or in no orbital, as between the atoms. Most metals' empty p shells aren't projected on, so their neighbours' counts and shares take in part of that weight.", "The empty d shell of Ca is projected on for the shares, and not for the counts.", "The d shell of Ca is wide enough to take in part of the neighbours' states, so its weight at the Fermi level can be too high.", "These states are calculated without spin–orbit coupling, which would split In 5p."], "caution": "The crystal's structure or ground state is in some doubt; see the notes after the results.", "structure": {"cell": {"a": 3.903, "c": 11.87}, "sites": [["Ca", "1a", 0, 0, 0], ["Ca", "2g", 0, 0, 0.3427], ["Mg", "2h", 0.5, 0.5, 0.1706], ["In", "1d", 0.5, 0.5, 0.5]], "relaxed_in": "r²SCAN", "starting_structure": "a calculated one from the Alexandria database"}, "values": {"filled_shells": {"In 5s": {"electrons_per_atom": 1.7, "centre_eV": -5.11, "lower_mark_eV": -6.5, "upper_mark_eV": -2.2}, "In 5p": {"electrons_per_atom": 3.1, "centre_eV": -1.37, "lower_mark_eV": -3.6, "upper_mark_eV": -0.3}}, "states_at_the_fermi_level_per_eV_per_atom": 0.59, "mean_states_per_eV_per_atom_in_ranges_from_the_fermi_level": {"−1.5 to 0 eV": 0.61, "−0.3 to 0 eV": 0.69, "0 to 0.3 eV": 0.57, "0 to 1.5 eV": 0.56}, "shares_at_the_fermi_level_percent": {"Ca 3d": 49, "In 5p": 15, "In 5s": 1, "the rest": 35}, "states_at_the_fermi_level_per_eV_per_atom_of_its_element": {"Ca 3d": 0.58, "In 5s": 0.038, "In 5p": 0.53}}, "ground_state": {"method": "r²SCAN", "program": "our DFT code", "energy_above_hull_meV_per_atom": 45, "magnetic_order": "none"}, "notes_on_the_results": {"notes": ["Within 1.5 eV of the Fermi level the density of states, per eV and atom and averaged over about 0.1 eV, is highest (0.77) at −0.45 eV. Within 1.5 eV of the Fermi level it is lowest (0.42) at −1.15 eV.", "The remaining notes are on the crystal's structure and ground state.", "Another structure of this formula, one from Alexandria in space group Cmmm, lies 8 meV per atom below the crystal."]}, "run_times": {"this_property": ["Our DFT code, r²SCAN single point with density of states, 2 runs (6 atoms, 243 k-points, 1,734-point k-mesh for the density of states): 27 to 28 s each on 4 vCPUs (AMD EPYC).", "Of these, the runs added for the analysis of the shells (methods run: r²SCAN) used 1.9 vCPU-minutes.", "Of these, the runs added for the analysis of the Fermi level (methods run: r²SCAN) used 1.8 vCPU-minutes.", "A calculation may also rest on runs that weren't added for it."]}}